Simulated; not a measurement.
{"formula": "CuN3", "space_group": "I4_1/amd", "property": "the electronic and static permittivities, Born charges and optical vibrations at Γ", "method": {"name": "the dielectric response, starting from the crystal as relaxed in revPBE+D3", "program": "our DFT code", "run_in": "revPBE+D3", "as_run": ["Our DFT code calculated the response to a field and the vibrations at Γ by perturbation theory in revPBE+D3, for the relaxed crystal."], "by_quantity": ["birefringence: revPBE+D3, of the electrons alone, at long wavelengths; in size", "refractive index: revPBE+D3, of the electrons alone, at long wavelengths"], "in_general": "Perturbation theory gives the electronic permittivity and, except in most magnets, the Born charges. Where it can't take the ground state's functional, another stands in. Harmonic vibrations give the ions' part. Against measurements, r²SCAN's electronic permittivity was typically 5% off (HSE06's 2%), at worst 31% high or 66% low, and the top frequency 3%. Across 120 crystals, r²SCAN's static permittivity was typically 4% off below 20, and 21% above. Our DFT code gives the electrons' response and force constants. A repeat uses VASP. Our own scripts take slopes where runs give only forces or Berry phases, impose symmetry and sum rules, find the modes, and apply Gonze and Lee's formulas.", "caveats": ["In our tests r²SCAN's ε∞ was 7% above measurement in GaAs, but 29% in Cu₂O, whose band edge has d states."]}, "notes": ["Our DFT code calculated the response to a field and the vibrations at Γ by perturbation theory in revPBE+D3, for the relaxed crystal."], "caution": "Some of these results are doubtful; see the notes after them.", "values": {"electronic_permittivity": 6.33, "static_permittivity": null, "refractive_index": 2.516, "birefringence": 1.019, "lowest_optical_vibration_at_Γ_in_cm⁻¹": -124, "highest_vibration_at_Γ_without_the_longitudinal_shift_in_cm⁻¹": 2119, "highest_vibration_at_Γ_with_the_longitudinal_shift_in_cm⁻¹": 2180}, "structure": {"origin_choice": 2, "cell": {"a": 8.237, "c": 5.815}, "sites": [["Cu", "8c", 0, 0, 0], ["N", "8d", 0, 0, 0.5], ["N", "16h", 0, 0.0615, 0.6843]], "relaxed_in": "revPBE+D3", "starting_structure": "a measured one from the Crystallography Open Database"}, "notes_on_the_results": {"notes": ["Electronic permittivity ε∞, with the ions held: 4.54 in the plane of a and b and 9.92 along c, with a mean of 6.33. Well below the gap and above the vibrations, the mean gives a refractive index of 2.516, and the birefringence is 1.019, with the higher index for a field along c. In revPBE+D3, whose gaps are usually too narrow, the least direct gap is only 1.12 eV, so the index and the figures that follow from it may be too large. In our tests r²SCAN's ε∞ was 7% above measurement in GaAs, but 29% in Cu₂O, whose band edge has d states.", "Born charges in e, as means over directions: Cu +1.00 (principal values +0.03, +1.28 and +1.70), N1 +1.55 (principal values −0.50, −0.31 and +5.47), N2 −1.28 (principal values −3.29, −0.46 and −0.08).", "The static permittivity is too unsure to count as a result. A vibration at Γ is imaginary, at 124i cm⁻¹, so in revPBE+D3 the crystal would distort, unless zero-point motion or heat holds it. The ions' response holds only at a minimum. Moving the atoms along the vibration at 124i cm⁻¹ would lower the space group to I-42d. From the electrons and the real vibrations alone, the static permittivity would be 5.23 in the plane of a and b and 12.4 along c, with a mean of 7.61.", "Optical vibrations at Γ, without the longitudinal shift, run from 124i to 2119 cm⁻¹, and number 45. Other imaginary ones lie at 92i, 63i and 39i cm⁻¹, among others. The lowest one's kinetic energy is 79% N and 21% Cu, and the highest one's 100% N. With the field that a long polar wave brings, the highest frequency in any direction is 2180 cm⁻¹.", "By site, the lowest vibration's kinetic energy is 61% N2, 21% Cu and 18% N1."], "on_the_method": {"caveats": ["In revPBE+D3, whose gaps are usually too narrow, the least direct gap is only 1.12 eV, so the index and the figures that follow from it may be too large.", "The static permittivity is too unsure to count as a result. A vibration at Γ is imaginary, at 124i cm⁻¹, so in revPBE+D3 the crystal would distort, unless zero-point motion or heat holds it.", "Other imaginary ones lie at 92i, 63i and 39i cm⁻¹, among others."]}}, "run_times": {"this_calculation": ["Our DFT code, revPBE+D3 DFPT Γ-point phonons, permittivity and Born charges with their ground state (16 atoms, 108 k-points, 576-point k-mesh for the field's response in a reduced basis): 2.1 min on 16 vCPUs (AMD EPYC)."]}}